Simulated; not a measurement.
{"formula": "La3Zn2Al4", "space_group": "C2/m", "property": "orbital make-up of the electronic states", "method": {"name": "r²SCAN, with Löwdin's projections of the states", "program": "our DFT code", "known_error": "In our tests on 61 crystals, our DFT code and VASP agreed within 0.05 eV on a centre and 1 point on a share nine times in ten, but another choice of orbitals often changes a share by 10 to 60% of itself, and typically moves a centre by 0.1 eV, or by 0.3 for an early metal's d and 0.7 for a metal's p."}, "notes": ["Our DFT code projects the states on free atoms' orbitals, made orthogonal by Löwdin's method, and our own script averages over energy, so counts and shares are approximate.", "A shell's centre is the mean energy of the middle 80% of its filled states, over all its element's atoms, and its marks are the means around their 10% and 90% points. Its count includes its share of the bonds, so a formally empty shell has one too.", "In our tests against measurement (in arXiv:1505.05245 and arXiv:2007.11150), r²SCAN put the d states of Zn and Cd 1.6 to 3.2 eV too high.", "Energies are from the Fermi level, and states are counted down to −12 eV, or −17 for La 5d, Zn 3d and Al 3p. A shell may have gaps between its marks, so its centre is a mean and needn't be a level. Weight in a distant band can pull a mark far out, and the centre too.", "Densities of states are of both spins, and are converged to about 5%, except beside narrow peaks and in dips. Those at the Fermi level are averaged over about 0.1 eV, so beside a steep edge they take in its tail.", "The rest of the states lies in shells that aren't named, such as most elements' outer s, or in no orbital, as between the atoms. Most metals' empty p shells aren't projected on, so their neighbours' counts and shares take in part of that weight.", "The d shell of La is wide enough to take in part of the neighbours' states, so its weight in the filled states and at the Fermi level can be too high.", "The f shell of La is empty in the free atom, so its count is mixed in from other states, and its weight in the filled states and at the Fermi level depends much on the projection."], "caution": "The crystal's structure or ground state is in some doubt; see the notes after the results.", "values": {"filled_shells": {"La 5d": {"electrons_per_atom": 2.3, "centre_eV": -1.76, "lower_mark_eV": -5.3, "upper_mark_eV": -0.2}, "La 4f": {"electrons_per_atom": 0.1, "centre_eV": -1.25, "lower_mark_eV": -4.0, "upper_mark_eV": -0.2}, "Zn 3d": {"electrons_per_atom": 9.9, "centre_eV": -7.19, "lower_mark_eV": -7.3, "upper_mark_eV": -7.1}, "Al 3p": {"electrons_per_atom": 2.4, "centre_eV": -1.85, "lower_mark_eV": -5.4, "upper_mark_eV": -0.4}}, "states_at_the_fermi_level_per_eV_per_atom": 0.58, "mean_states_per_eV_per_atom_in_ranges_from_the_fermi_level": {"−1.5 to 0 eV": 0.76, "−0.3 to 0 eV": 0.72, "0 to 0.3 eV": 0.54, "0 to 1.5 eV": 0.48}, "shares_at_the_fermi_level_percent": {"La 5d": 57, "Al 3p": 30, "La 4f": 4, "the rest": 8}, "states_at_the_fermi_level_per_eV_per_atom_of_its_element": {"La 5d": 1.0, "La 4f": 0.065, "Zn 3d": 0.013, "Al 3p": 0.4}}, "structure": {"cell": {"a": 11.229, "b": 4.594, "c": 8.876, "beta": 106.79}, "sites": [["La", "2a", 0, 0, 0], ["La", "4i", 0.3496, 0, 0.3251], ["Zn", "4i", 0.3552, 0, 0.69], ["Al", "4i", 0.0805, 0, 0.4076], ["Al", "4i", 0.275, 0, 0.9373]], "relaxed_in": "r²SCAN", "starting_structure": "a calculated one from the Alexandria database"}, "ground_state": {"method": "r²SCAN", "program": "our DFT code", "energy_above_hull_meV_per_atom": 38, "magnetic_order": "ferromagnetic", "kind_of_order_is_decided_in_this_method": false}, "notes_on_the_results": {"notes": ["Within 1.5 eV of the Fermi level the density of states, per eV and atom and averaged over about 0.1 eV, is highest (0.92) at −0.50 eV. It stays above half of that from −1.83 to +0.38 eV, which reaches beyond those 1.5 eV. Within 1.5 eV of the Fermi level it is lowest (0.36) at +1.15 eV.", "The remaining notes are on the crystal's structure and ground state.", "DFT often gives a metal weak moments that the real one lacks, so this one's may not be real."]}, "run_times": {"this_property": ["Our DFT code, r²SCAN single point with density of states (9 atoms, 405 k-points, 2,048-point k-mesh for the density of states, spin-polarised): 92 s on 16 vCPUs (AMD EPYC)."]}}